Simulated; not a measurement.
{"formula": "CsAuSeS2", "space_group": "C2/c", "property": "orbital make-up of the electronic states", "method": {"name": "r²SCAN+rVV10, with Löwdin's projections of the states", "program": "our DFT code", "known_error": "In our tests on 61 crystals, our DFT code and VASP agreed within 0.05 eV on a centre and 1 point on a share nine times in ten, but another choice of orbitals often changes a share by 10 to 60% of itself, and typically moves a centre by 0.1 eV, or by 0.3 for an early metal's d and 0.7 for a metal's p."}, "notes": ["Our DFT code projects the states on free atoms' orbitals, made orthogonal by Löwdin's method, and our own script averages over energy, so counts and shares are approximate.", "A shell's centre is the mean energy of the middle 80% of its filled states, over all its element's atoms, and its marks are the means around their 10% and 90% points. Its count includes its share of the bonds, so a formally empty shell has one too.", "Energies are from the valence-band top, and states are counted down to −12 eV, or −17 for Cs 5p, Se 4p and S 3p. A shell may have gaps between its marks, so its centre is a mean and needn't be a level. Weight in a distant band can pull a mark far out, and the centre too.", "The shares of the highest filled and the lowest empty state are means over any states that are degenerate with them. Those within 0.3 eV can differ, since a flatter band nearby can outweigh that state.", "The rest of the states lies in shells that aren't named, such as most elements' outer s, or in no orbital, as between the atoms. Most metals' empty p shells aren't projected on, so their neighbours' counts and shares take in part of that weight.", "The empty d shell of Cs isn't projected on, so the other atoms' shares take in part of that weight.", "These states are calculated without spin–orbit coupling, which would split Au 5d, Cs 5p and Se 4p.", "The remaining notes are on the crystal's structure and ground state.", "The gap in r²SCAN+rVV10 is typically 20 to 30% too narrow, by our tests."], "structure": {"cell": {"a": 6.321, "b": 13.432, "c": 7.375, "beta": 111.91}, "sites": [["Cs", "4e", 0, 0.1401, 0.25], ["Au", "4e", 0, 0.4181, 0.25], ["Se", "4e", 0, 0.8049, 0.25], ["S", "8f", 0.2222, 0.4077, 0.0655]], "relaxed_in": "r²SCAN+rVV10", "starting_structure": "a calculated one, made by putting other elements into a structure from the Materials Project or the Crystallography Open Database and relaxing it with the learned potential PET-OMat"}, "values": {"filled_shells": {"Cs 5p": {"electrons_per_atom": 6.0, "centre_eV": -8.0, "lower_mark_eV": -8.1, "upper_mark_eV": -7.6}, "Au 5d": {"electrons_per_atom": 9.6, "centre_eV": -3.13, "lower_mark_eV": -5.0, "upper_mark_eV": -1.7}, "Se 4p": {"electrons_per_atom": 4.1, "centre_eV": -3.1, "lower_mark_eV": null, "upper_mark_eV": -0.3}, "S 3p": {"electrons_per_atom": 4.6, "centre_eV": -2.83, "lower_mark_eV": -6.2, "upper_mark_eV": -0.6}}, "shares_within_0.3_eV_of_the_valence_band_top_percent": {"Se 4p": 40, "S 3p": 40, "Au 5d": 7, "the rest": 13}, "shares_within_0.3_eV_of_the_conduction_band_bottom_percent": {"Se 4p": 36, "S 3p": 35, "Au 5d": 4, "the rest": 25}, "shares_of_the_highest_filled_state_percent": {"S 3p": 45, "Se 4p": 27, "Au 5d": 14, "the rest": 15}, "shares_of_the_lowest_empty_state_percent": {"S 3p": 30, "Se 4p": 30, "Au 5d": 7, "the rest": 33}}, "ground_state": {"method": "r²SCAN+rVV10", "program": "our DFT code", "energy_above_hull_meV_per_atom": 7, "magnetic_order": "none"}, "notes_on_the_results": {"notes": ["Part of Se 4p lies far down, among the s bands, which pull its lower mark down to −8.3 eV, so that isn't given as a value.", "The highest energy at which Cs 5p holds most of the states is −7.86 eV, and the next band begins 1.60 eV above that."]}, "run_times": {"this_property": ["Our DFT code, r²SCAN+rVV10 single point with density of states (10 atoms, 100 k-points, 968-point k-mesh for the density of states): 56 s on 16 vCPUs (Intel Xeon)."]}}